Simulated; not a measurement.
{"formula": "Cu2Ti3Sb(PO4)6", "space_group": "R3", "property": "Bader charges", "method": {"name": "r²SCAN+U (U = 3 eV on Cu and 1.4 eV on Ti), with Bader's analysis of the density", "program": "our DFT code", "known_error": "In our tests on over 100 crystals, our DFT code's and VASP's mean charges of an element differed by 0.01 e in the median, and by about 0.3 e at most, in perchlorates, where our DFT code's match a calculation with all the electrons."}, "notes": ["Sites are numbered by element in the order of the structure's list, and are given only where an element's atoms differ by 0.05 e or more.", "A Bader charge is not an oxidation state: in a salt it's usually smaller, and in an alloy it also counts how the atoms share the space.", "Our own script averages the atoms' charges, and gives any maximum of the density on a bond between two like atoms of a non-metal or metalloid to those atoms.", "The values leave out spin–orbit coupling.", "The remaining notes are on the crystal's structure and ground state.", "r²SCAN+U can choose the wrong magnetic order, or give one to a crystal that really has none.", "A U can give moments to a compound with one d electron that really has none, as it does the metal SrVO₃, and VO₂, whose ions really pair."], "caution": "The crystal's structure or ground state is in some doubt; see the notes after the results.", "values": {"mean_charges_e": {"Cu": 0.82, "Ti": 2.4, "Sb": 3.27, "P": 3.91, "O": -1.48}, "charges_of_unlike_sites_e": {"Ti1": 2.21, "Ti2": 2.5, "Ti3": 2.51, "O1": -1.46, "O2": -1.52, "O3": -1.47, "O4": -1.47, "O5": -1.46, "O6": -1.48, "O7": -1.51, "O8": -1.48}, "mean_basin_volumes_Å3": {"Cu": 14.6, "Ti": 7.1, "Sb": 8.6, "P": 2.8, "O": 15.5}}, "structure": {"cell": {"a": 8.604, "c": 21.22}, "sites": [["Cu", "3a", 0, 0, 0.0007], ["Cu", "3a", 0, 0, 0.4932], ["Ti", "3a", 0, 0, 0.1354], ["Ti", "3a", 0, 0, 0.3496], ["Ti", "3a", 0, 0, 0.6357], ["Sb", "3a", 0, 0, 0.8518], ["P", "9b", 0.0002, 0.7088, 0.2425], ["P", "9b", 0.0463, 0.3736, 0.4094], ["O", "9b", -0.0068, 0.8082, 0.3012], ["O", "9b", 0.0102, 0.805, 0.1823], ["O", "9b", -0.0109, 0.1773, 0.6858], ["O", "9b", 0.0199, 0.1841, 0.4102], ["O", "9b", 0.0332, 0.8445, 0.9126], ["O", "9b", 0.1533, 0.461, 0.4713], ["O", "9b", 0.1673, 0.4654, 0.7415], ["O", "9b", 0.1574, 0.6723, 0.2446]], "relaxed_in": "r²SCAN+U (U = 3 eV on Cu and 1.4 eV on Ti)", "starting_structure": "a calculated one from the Materials Project"}, "ground_state": {"method": "r²SCAN+U", "program": "our DFT code", "energy_above_hull_meV_per_atom": 43, "magnetic_order": "ferromagnetic", "kind_of_order_is_decided_in_this_method": false}, "notes_on_the_results": {"notes": ["The remaining notes are on the crystal's structure and ground state.", "The magnetic order is undecided, since the lowest states are too close to rank with confidence. The spins lie 8.6 Å or more apart and hardly couple, so they would be paramagnetic at all but the lowest temperatures."]}, "run_times": {"this_property": ["Our DFT code, r²SCAN+U single point with Bader charges (36 atoms, 98 k-points, spin-polarised): 86 s on 16 vCPUs (AMD EPYC)."]}}